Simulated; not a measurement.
{"material": "amorphous Sn₀.₈Ta₀.₂O₂.₁ on GaN", "family": "amorphous insulators on GaN and silicon carbide", "design": {"channel": "GaN", "host": "Sn", "guest": "Ta", "share": 0.2, "nitrogen": 0}, "what": "one cell of amorphous Sn₀.₈Ta₀.₂O₂.₁", "formula": "Sn24Ta6O63", "method": "Quenched from the melt with the learned potential PET-MAD, which also gave the vibrations, and relaxed with its cell in r²SCAN (our DFT code). The gap with vibrations is from one snapshot, so its difference from the gap at rest is noisy. A gap is at Γ. It passes over one filled level for every 20 anions, and up to as many empty ones that are spread over fewer than ten atoms. The optical permittivity is from r²SCAN in VASP.", "check_against_measurements": {"summary": "Barriers for holes were compared with 18 photoemission values from three groups, mostly of simple oxides on GaN. A change of insulator within one group's values was 0.63 eV off, against 1.03 eV for predicting no change, but among the metal oxides alone it was hardly better than predicting no change. Barriers for electrons failed the same check (1.6 eV off, no better than no change), and oxynitrides, the interface's own dipole and the other properties are unchecked.", "properties": {"barrier for holes": {"bar": "missed, with an error in a change of 0.63 eV, where 0.5 was allowed and predicting no change gives 1.03", "least_change_taken_as_resolved": "0.65 eV"}}, "failed": {"barrier for electrons": "an error in a change of 1.63 eV, against a bar of 0.50 and 1.60 for predicting no change"}}, "known_limit": "Against 12 measured cases on GaN and SiC, ten of this method's conduction edges were within about 0.8 eV, as often high as low. MgO's was about 3 eV too low, and that of an oxide of Al and Ti 1.5 eV too high. So a change in the barrier for electrons between insulators was no better than predicting none.", "caveats": ["By our own rule, a cell is partly crystallised if its cations' strongest Bragg peak is over half a perfect crystal's. Glassy ones have 0.15 to 0.4 of it, and some lie between.", "The hybrid's gaps of these glasses can miss those of real films by about 2 eV either way. Silica's is 9.9 eV against a measured 8.9 (Afanas'ev and Stesmans, 2000), and MgO's barriers on GaN are 2.3 eV for holes and 0.1 for electrons, against a measured 1.2 and 2.8 (Supardan and colleagues, 2019)."], "quench_ps": 14.1, "partly_crystallised": false, "density_g_cm3": 6.135, "optical_permittivity_zz": 3.754, "gap_ev": {"r2scan": 2.355, "hse06": 3.405, "dielectric_dependent_pbe0": 4.305, "dielectric_dependent_pbe0_with_vibrations": 3.943}, "cations": {"Sn": {"anions_around": 5.792, "median_bond_angstrom": 2.067}, "Ta": {"anions_around": 5.833, "median_bond_angstrom": 1.976}}, "largest_force_left_ev_angstrom": 0.04, "structure_from_learned_potential": {"lattice_angstrom": [[11.098, 0.0, 0.0], [0.0, 11.098, 0.0], [0.0, 0.0, 11.098]], "sites_fractional": [["Ta", 0.1319, 0.401, 0.2239], ["Sn", 0.497, 0.394, 0.6413], ["O", 0.2093, 0.0461, 0.1342], ["Sn", 0.0508, 0.0675, 0.2412], ["O", 0.1785, 0.9205, 0.6086], ["O", 0.1073, 0.7994, 0.3223], ["O", 0.7291, 0.5585, 0.9452], ["Sn", 0.8139, 0.7192, 0.5069], ["O", 0.2134, 0.7223, 0.5022], ["O", 0.4125, 0.3067, 0.5034], ["O", 0.3109, 0.1164, 0.3323], ["O", 0.6522, 0.9456, 0.4695], ["Sn", 0.4292, 0.1387, 0.8126], ["O", 0.6232, 0.799, 0.9417], ["O", 0.7126, 0.9995, 0.6945], ["O", 0.5472, 0.5613, 0.2389], ["O", 0.2159, 0.5429, 0.1876], ["O", 0.4554, 0.0155, 0.159], ["O", 0.6622, 0.6877, 0.4098], ["O", 0.5215, 0.7434, 0.7002], ["Sn", 0.8201, 0.0085, 0.4692], ["O", 0.8598, 0.0866, 0.8455], ["Sn", 0.2542, 0.2245, 0.4539], ["O", 0.4816, 0.3106, 0.219], ["Sn", 0.315, 0.898, 0.1126], ["O", 0.8817, 0.1018, 0.3199], ["Ta", 0.0089, 0.5296, 0.5381], ["O", 0.8544, 0.8727, 0.9401], ["O", 0.8897, 0.8536, 0.409], ["O", 0.3716, 0.5252, 0.6459], ["Sn", 0.1852, 0.9102, 0.7864], ["Ta", 0.7845, 0.482, 0.7845], ["Ta", 0.5839, 0.8927, 0.6188], ["Sn", 0.8941, 0.5386, 0.0461], ["O", 0.9516, 0.3693, 0.5166], ["O", 0.6191, 0.4833, 0.7346], ["Sn", 0.362, 0.6936, 0.5972], ["O", 0.2078, 0.8175, 0.9919], ["O", 0.001, 0.1639, 0.0856], ["Sn", 0.8702, 0.9062, 0.7594], ["Sn", 0.37, 0.1821, 0.1721], ["Sn", 0.0269, 0.8197, 0.9966], ["O", 0.0017, 0.671, 0.0793], ["O", 0.2094, 0.2842, 0.1271], ["O", 0.8619, 0.5703, 0.4181], ["Sn", 0.7096, 0.5205, 0.334], ["O", 0.0582, 0.2542, 0.3278], ["O", 0.1176, 0.489, 0.6603], ["O", 0.9943, 0.7094, 0.5549], ["O", 0.3029, 0.7679, 0.7635], ["O", 0.7236, 0.046, 0.1041], ["Ta", 0.0779, 0.8601, 0.4852], ["Sn", 0.5054, 0.7343, 0.327], ["O", 0.353, 0.1761, 0.9863], ["O", 0.5885, 0.4483, 0.4585], ["O", 0.4739, 0.9949, 0.6877], ["O", 0.9752, 0.9334, 0.1369], ["O", 0.0751, 0.0035, 0.9156], ["O", 0.0905, 0.0161, 0.4068], ["Sn", 0.6175, 0.6445, 0.0668], ["O", 0.3821, 0.5996, 0.3967], ["Sn", 0.7109, 0.1611, 0.7755], ["Sn", 0.2157, 0.6595, 0.3253], ["O", 0.9815, 0.4251, 0.1542], ["O", 0.5836, 0.7978, 0.1722], ["O", 0.7807, 0.3543, 0.3115], ["O", 0.7493, 0.7924, 0.6576], ["O", 0.801, 0.18, 0.521], ["O", 0.2617, 0.0736, 0.8056], ["O", 0.0962, 0.5238, 0.3894], ["O", 0.9306, 0.4873, 0.8814], ["O", 0.3647, 0.3108, 0.7596], ["Sn", 0.588, 0.953, 0.0412], ["Sn", 0.1639, 0.1565, 0.9728], ["Sn", 0.4548, 0.7512, 0.8689], ["O", 0.4648, 0.811, 0.4937], ["O", 0.4588, 0.6188, 0.9844], ["O", 0.0299, 0.8094, 0.8024], ["O", 0.2644, 0.3718, 0.3471], ["O", 0.1577, 0.2287, 0.5962], ["O", 0.5853, 0.0953, 0.9016], ["O", 0.4199, 0.9067, 0.9604], ["Sn", 0.8788, 0.0434, 0.0212], ["Sn", 0.1916, 0.3427, 0.7287], ["O", 0.8553, 0.5536, 0.6483], ["Sn", 0.4425, 0.4245, 0.3513], ["O", 0.3434, 0.7794, 0.2444], ["Ta", 0.888, 0.2655, 0.3993], ["O", 0.5614, 0.2276, 0.7035], ["O", 0.1113, 0.2935, 0.8743], ["O", 0.9428, 0.9588, 0.6017], ["O", 0.7963, 0.316, 0.7733], ["O", 0.7642, 0.5858, 0.1686]]}, "structure_after_r2scan": {"lattice_angstrom": [[11.346, -0.247, 0.259], [-0.247, 11.127, 0.257], [0.259, 0.257, 10.615]], "sites_fractional": [["Ta", 0.1438, 0.406, 0.2155], ["Sn", 0.5027, 0.371, 0.6275], ["O", 0.202, 0.0512, 0.1341], ["Sn", 0.0437, 0.0781, 0.2403], ["O", 0.1778, 0.9188, 0.6086], ["O", 0.1299, 0.8157, 0.3129], ["O", 0.7047, 0.5788, 0.9178], ["Sn", 0.8172, 0.7119, 0.5064], ["O", 0.2138, 0.7195, 0.5053], ["O", 0.4019, 0.3026, 0.4941], ["O", 0.3121, 0.1214, 0.3328], ["O", 0.6559, 0.9331, 0.4609], ["Sn", 0.4377, 0.1206, 0.806], ["O", 0.6167, 0.8149, 0.924], ["O", 0.7165, 0.9861, 0.6836], ["O", 0.5504, 0.5688, 0.2376], ["O", 0.2242, 0.5544, 0.1773], ["O", 0.4537, 0.0218, 0.1617], ["O", 0.6637, 0.6812, 0.4159], ["O", 0.5122, 0.714, 0.6988], ["Sn", 0.8193, 0.0017, 0.4825], ["O", 0.8565, 0.0804, 0.8304], ["Sn", 0.2397, 0.2208, 0.4525], ["O", 0.4787, 0.3257, 0.2016], ["Sn", 0.307, 0.9092, 0.1217], ["O", 0.8802, 0.1093, 0.3316], ["Ta", 0.008, 0.5321, 0.5445], ["O", 0.8469, 0.8709, 0.9584], ["O", 0.8935, 0.857, 0.408], ["O", 0.3588, 0.5018, 0.6558], ["Sn", 0.1825, 0.9006, 0.795], ["Ta", 0.7641, 0.4806, 0.7913], ["Ta", 0.5889, 0.8691, 0.6205], ["Sn", 0.9078, 0.5369, 0.0575], ["O", 0.9448, 0.3709, 0.5322], ["O", 0.6168, 0.4686, 0.7133], ["Sn", 0.354, 0.6782, 0.6014], ["O", 0.196, 0.8343, 0.9983], ["O", 0.0033, 0.1734, 0.0785], ["Sn", 0.8644, 0.8973, 0.7691], ["Sn", 0.375, 0.1886, 0.1641], ["Sn", 0.0165, 0.8306, 0.0158], ["O", 0.0025, 0.6746, 0.101], ["O", 0.2181, 0.2901, 0.1218], ["O", 0.8649, 0.5741, 0.4061], ["Sn", 0.7115, 0.5206, 0.3346], ["O", 0.059, 0.2604, 0.3347], ["O", 0.1156, 0.5002, 0.6638], ["O", 0.9945, 0.7108, 0.5528], ["O", 0.2969, 0.7595, 0.7689], ["O", 0.7232, 0.0537, 0.1004], ["Ta", 0.0819, 0.863, 0.4841], ["Sn", 0.5132, 0.7342, 0.3284], ["O", 0.3576, 0.1714, 0.9787], ["O", 0.582, 0.4387, 0.4508], ["O", 0.4825, 0.9604, 0.7052], ["O", 0.9615, 0.9434, 0.1495], ["O", 0.0664, 0.0126, 0.9118], ["O", 0.0918, 0.0265, 0.4087], ["Sn", 0.6175, 0.6552, 0.0565], ["O", 0.3822, 0.5969, 0.4032], ["Sn", 0.7191, 0.1567, 0.746], ["Sn", 0.2217, 0.6643, 0.3234], ["O", 0.9892, 0.4213, 0.1623], ["O", 0.5999, 0.8041, 0.1695], ["O", 0.783, 0.3554, 0.3231], ["O", 0.7472, 0.7795, 0.664], ["O", 0.8053, 0.1741, 0.5459], ["O", 0.2694, 0.0598, 0.8028], ["O", 0.0962, 0.53, 0.3872], ["O", 0.9106, 0.4838, 0.8902], ["O", 0.3799, 0.2907, 0.7556], ["Sn", 0.5877, 0.9604, 0.0393], ["Sn", 0.1713, 0.1582, 0.9606], ["Sn", 0.4465, 0.759, 0.8712], ["O", 0.4644, 0.806, 0.4937], ["O", 0.455, 0.6273, 0.9968], ["O", 0.023, 0.8058, 0.8183], ["O", 0.2598, 0.3793, 0.3471], ["O", 0.1586, 0.2483, 0.6078], ["O", 0.59, 0.094, 0.8925], ["O", 0.4167, 0.9088, 0.9657], ["Sn", 0.8797, 0.0535, 0.0161], ["Sn", 0.2256, 0.3715, 0.7188], ["O", 0.8496, 0.555, 0.6482], ["Sn", 0.4376, 0.4288, 0.3417], ["O", 0.3564, 0.7781, 0.2395], ["Ta", 0.8906, 0.2717, 0.4091], ["O", 0.5675, 0.2037, 0.6705], ["O", 0.1404, 0.311, 0.8731], ["O", 0.9467, 0.9534, 0.6062], ["O", 0.7704, 0.3127, 0.8064], ["O", 0.7597, 0.5771, 0.1531]]}, "run_times": ["r²SCAN and HSE06 on the channel's crystal in our DFT code (4 atoms): 11 s on 16 vCPUs (Intel Xeon).", "melt, quench and vibrations of the glass with PET-MAD, 6 runs (93 atoms): 1,549 to 2,548 s each on 4 vCPUs (AMD EPYC).", "r²SCAN relaxation of the glass in our DFT code, 6 runs (93 atoms): 180 to 453 s each on 16 vCPUs (AMD EPYC, Intel Xeon).", "levels of the glass in our DFT code, once with HSE06 and twice with dielectric-dependent PBE0, 6 runs (93 atoms): 226 to 415 s each on 16 vCPUs (AMD EPYC, Intel Xeon).", "melt and quench of the insulator on the channel with PET-MAD, 10 runs (301 atoms): 1,029 to 1,994 s each on 16 vCPUs (AMD EPYC, Intel Xeon).", "r²SCAN relaxation of the stack in our DFT code, 10 runs (391 atoms): 469 to 1,526 s each on 16 vCPUs (AMD EPYC, Intel Xeon)."]}